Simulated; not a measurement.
{"series": "infrared bands: dissociative adsorption, as the face changes (reaction: Ge₂H₆(g) → GeH₃* + GeH₃*; crystal: Si; cover of the other sites: H; site's atoms: Ge and Ge)", "what_changes": "the face", "about": "These values are gathered from the members' own records, and the series may have further members that aren't given here. A pair of members is compared in the methods that have both. The methods disagree on it if two put it in opposite orders, each by more than any stated margin, and it's otherwise too close to tell if one is within that margin. Signs are counted likewise. A percentage is null where the mean size is within the margin. Agreement between methods doesn't show that they're right.", "quantities": [{"quantity": "the harmonic wavenumber of the mean M–H stretch of MH₃, after the step, in cm⁻¹", "methods_and_checks": ["Plane-wave PAW DFT on slabs in VASP 6.6.1, with each method's force constants at its own minimum, for the atoms around the named group alone. In the quantity's name, M stands for an added group's central atom, A for one of the face's own atoms other than C, N, O or a chalcogen, and Hal for a halogen. A mean is over r²SCAN+rVV10's modes of that motion, by our code's assignment, whatever their phase or intensity, so neither it nor a highest mode need be where a member's band peaks. The other methods' modes are matched to those. Anharmonicity, which these values lack, lowers a stretch of H by about 4%, or more if it's hydrogen-bonded. Against 31 measured bands of groups on semiconductors, r²SCAN+rVV10's wavenumbers (with anharmonicity for stretches of H, and otherwise harmonic) are a median 0.6% off, or 12 cm⁻¹, with 12 too high. 30 are within 6%, and the worst is 7% off. Of 23 differences of 20 cm⁻¹ or more between like bands, 23 have the right sign, and their median error is 30%. That passed our marks, which were a median of 2.5%, nine in ten within 6%, four signs in five, and differences to 50%."], "members": [{"member": "(001)-2×1, at the two atoms of one dimer (bare Ge and bare Ge)", "note": "Here it's the mean Ge–H stretch of GeH₃ on Ge.", "r²SCAN+rVV10": 2137.0, "rev-vdW-DF2": 2058.0, "PBEsol": 2077.0}, {"member": "(110), at two bonded surface atoms (bare Ge and bare Ge)", "note": "Here it's the mean Ge–H stretch of GeH₃ on Ge.", "r²SCAN+rVV10": 2136.0, "rev-vdW-DF2": 2055.0, "PBEsol": 2072.0}], "agreement": {"margin": 10.0, "all methods": {"on_each_member's_sign": {"agree": 2, "disagree": 0}, "on_each_pair's_order": {"agree": 0, "disagree": 0, "too_close_to_tell": 1}}, "rev-vdW-DF2 against r²SCAN+rVV10": {"on_each_member's_sign": {"agree": 2, "disagree": 0}, "on_each_pair's_order": {"agree": 0, "disagree": 0, "too_close_to_tell": 1}, "mean_difference": -80.0, "mean_absolute_difference_as_percent_of_the_mean_size": 3.7, "mean_absolute_difference_in_changes_between_members_as_percent_of_their_mean_size": null}, "PBEsol against r²SCAN+rVV10": {"on_each_member's_sign": {"agree": 2, "disagree": 0}, "on_each_pair's_order": {"agree": 0, "disagree": 0, "too_close_to_tell": 1}, "mean_difference": -62.0, "mean_absolute_difference_as_percent_of_the_mean_size": 2.9, "mean_absolute_difference_in_changes_between_members_as_percent_of_their_mean_size": null}}}, {"quantity": "the harmonic wavenumber of the mean umbrella of MH₃, after the step, in cm⁻¹", "methods_and_checks": ["Plane-wave PAW DFT on slabs in VASP 6.6.1, with each method's force constants at its own minimum, for the atoms around the named group alone. In the quantity's name, M stands for an added group's central atom, A for one of the face's own atoms other than C, N, O or a chalcogen, and Hal for a halogen. A mean is over r²SCAN+rVV10's modes of that motion, by our code's assignment, whatever their phase or intensity, so neither it nor a highest mode need be where a member's band peaks. The other methods' modes are matched to those. Anharmonicity, which these values lack, lowers a stretch of H by about 4%, or more if it's hydrogen-bonded. Against 31 measured bands of groups on semiconductors, r²SCAN+rVV10's wavenumbers (with anharmonicity for stretches of H, and otherwise harmonic) are a median 0.6% off, or 12 cm⁻¹, with 12 too high. 30 are within 6%, and the worst is 7% off. Of 23 differences of 20 cm⁻¹ or more between like bands, 23 have the right sign, and their median error is 30%. That passed our marks, which were a median of 2.5%, nine in ten within 6%, four signs in five, and differences to 50%."], "members": [{"member": "(001)-2×1, at the two atoms of one dimer (bare Ge and bare Ge)", "note": "Here it's the mean umbrella of GeH₃ on Ge.", "r²SCAN+rVV10": 764.0, "rev-vdW-DF2": 739.0, "PBEsol": 728.0}, {"member": "(110), at two bonded surface atoms (bare Ge and bare Ge)", "note": "Here it's the mean umbrella of GeH₃ on Ge.", "r²SCAN+rVV10": 777.0, "rev-vdW-DF2": 748.0, "PBEsol": 732.0}], "agreement": {"margin": 10.0, "all methods": {"on_each_member's_sign": {"agree": 2, "disagree": 0}, "on_each_pair's_order": {"agree": 0, "disagree": 0, "too_close_to_tell": 1}}, "rev-vdW-DF2 against r²SCAN+rVV10": {"on_each_member's_sign": {"agree": 2, "disagree": 0}, "on_each_pair's_order": {"agree": 0, "disagree": 0, "too_close_to_tell": 1}, "mean_difference": -27.0, "mean_absolute_difference_as_percent_of_the_mean_size": 3.5, "mean_absolute_difference_in_changes_between_members_as_percent_of_their_mean_size": 30.8}, "PBEsol against r²SCAN+rVV10": {"on_each_member's_sign": {"agree": 2, "disagree": 0}, "on_each_pair's_order": {"agree": 0, "disagree": 0, "too_close_to_tell": 1}, "mean_difference": -40.5, "mean_absolute_difference_as_percent_of_the_mean_size": 5.3, "mean_absolute_difference_in_changes_between_members_as_percent_of_their_mean_size": 69.2}}}]}